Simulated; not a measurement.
{"formula": "Ca4GeSb", "space_group": "P4/mmm", "property": "optical response and colour of a metal", "method": {"name": "r²SCAN", "program": "dft", "known_error": "In our tests on 21 metals, its reflectance near 633 nm missed the measured one by 4 percentage points in the median, but by 19 to 28 in copper, TiN and AuAl₂, and in an earlier test by 38 in VN."}, "notes": ["The spectrum is that of independent particles, without local fields or spin–orbit coupling. The free electrons' damping isn't calculated, but taken as 0.1 eV. The transitions between bands are smeared by 0.1 eV, and their lifetimes, which would smooth peaks and dips, are left out.", "A reflectance is a flat surface's at normal incidence, and the colour is that of its mirror reflection in daylight. They and ε are means over polarisations. The film is free-standing and has that mean ε, and the sunlight is AM1.5G. The sphere is far smaller than the wavelength, and a value for a range is a mean over photon energy.", "The lowest plasmon is taken as the first energy at which ε₁ rises through zero with an ε₂ under 2, or under 5 if that zero is sharp. The strongest peak of energy loss can lie far higher."], "values": {"unscreened_plasma_energy_of_free_electrons_eV": 2.49, "polarisation_of_plasmon_and_onset": "none, as they are those of the mean ε", "lowest_plasmon_eV": 0.83, "interband_onset_eV": null, "width_of_clear_window_above_plasmon_eV": 0.39, "reflectance_percent": {"450 nm": 33, "550 nm": 31, "633 nm": 27, "650 nm": 26}, "permittivity_at_633_nm": {"ε1": 8.6, "ε2": 3.7}, "interband_ε2": {"0.5 eV": 0.29, "0.75 eV": 0.03, "1 eV": 0.09, "1.25 eV": 1.2, "1.5 eV": 3.2, "2 eV": 3.7, "3 eV": 10, "5 eV": 8.0}, "colour_CIELAB": {"L*": 62, "a*": -3, "b*": -4, "C*": 5}, "sunlight_absorbed_by_an_opaque_piece_percent": 70, "daylight_through_a_10_nm_film_percent": 53, "width_of_hyperbolic_range_eV": 0.0, "absorption_of_a_small_sphere_in_water_um2_per_um3": {"400 to 700 nm": 8.6, "700 to 1350 nm": 2.7}, "mean_interband_ε2_from_800_to_2500_nm": 0.79}, "structure": {"cell": {"a": 5.128, "c": 7.316}, "sites": [["Ca", "4i", 0, 0.5, 0.2332], ["Ge", "1a", 0, 0, 0], ["Sb", "1d", 0.5, 0.5, 0.5]], "relaxed_in": "r²SCAN", "starting_structure": "a guess, made by putting other elements into a known structure and scaling its cell"}, "ground_state": {"method": "r²SCAN", "program": "dft", "energy_above_hull_meV_per_atom": 28, "magnetic_order": "none"}, "notes_on_the_results": {"notes": ["With the transitions between bands, the lowest plasmon lies at 0.83 eV, where the mean ε₁ rises through zero and ε₂, with the free electrons' part, is 1.1. By axis, the lowest plasmons are: 0.82 eV across c and 0.84 eV along c.", "Up to 8 eV, the mean ε₂ of the transitions between bands has local peaks of 13 at 3.6 eV and 8.0 at 5.0 eV. It is already over 1 at 0.3 eV, the lowest energy that is looked at, so no onset is given. But it falls under 1 higher up. Counting only energies below 5 eV, it stays there longest from 0.42 eV, and that stretch ends at 1.22 eV. It stays under 1 from the plasmon up to 1.22 eV, which is a clear window of 0.39 eV.", "Between 0.5 and 5 eV, a small sphere of it in water absorbs with its most prominent peak at 0.71 eV, where its cross-section for each volume is 43 μm² per μm³ and ε is −3.3 + 1.7i for the polarisation that absorbs most. By 5 eV that cross-section has risen further, to 58. The sphere's plasmon needs ε₁ near −3.5 and a small ε₂.", "From 3.90 eV to 4.44 eV, ε₁ is negative for one polarisation and positive for another, and that is the widest of several such stretches. But to count as hyperbolic it has to be larger in size than ε₂ in both, and no such range is 0.05 eV wide. Within that stretch it comes nearest at 4.20 eV, where ε is 1.2 + 7.9i across c and −2.1 + 6.9i along c."]}, "run_times": {"this_property": ["r²SCAN single point with independent-particle optics (6 atoms, 294 k-points, 147-point k-mesh for the optics, 108 bands, k·p interpolation between the k-points): 38 s on 4 vCPUs (AMD EPYC)."]}}